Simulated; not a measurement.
{"formula": "NpBr2F", "space_group": "R3m", "property": "refractive index and optical absorption", "method": {"name": "r²SCAN+rVV10 by independent particles, moved to HSE06's gap, without excitons, local fields, phonons or spin–orbit coupling", "program": "dft", "known_error": "We have no test on magnets, and in our tests on 54 other crystals with direct gaps over 1.2 eV, it missed the refractive index measured below the gap by 3% on average."}, "notes": ["Spin–orbit coupling, which is left out, splits a partly filled f shell, and may change the gap and this spectrum markedly.", "The onsets share the error of HSE06's gap. We have no test on such magnets, and in our tests on four magnetic dioxides of actinides HSE06 missed the measured gap by 0.3 eV on average.", "Coordinates of k are in the reciprocal axes of the conventional cell.", "The remaining notes are on the crystal's structure and ground state.", "A partly filled 5f shell has several states in r²SCAN, and a calculation can end in one that is up to 0.1 eV per atom above the lowest, with another gap and another ranking of the magnetic orders.", "The ground state's moments on neptunium are the spins alone, without the orbital moments that spin–orbit coupling brings. The real moments on neptunium, and their order, may be quite different, or they may vanish.", "r²SCAN puts the filled 5f levels of neptunium too high and the empty ones too low, so the real gap may be much wider than r²SCAN's, as it was by 1.5 to 2 eV in our tests of three dioxides.", "With spin–orbit coupling a gap in r²SCAN+rVV10 is usually too narrow, so it needn't be nearer the real one than the gap without.", "r²SCAN+rVV10 can choose the wrong magnetic order, or give one to a crystal that really has none."], "caution": "The crystal's structure or ground state is in some doubt; see the notes after the results.", "structure": {"cell": {"a": 4.145, "c": 20.914}, "sites": [["Np", "3a", 0, 0, 0], ["Br", "3a", 0, 0, 0.2407], ["Br", "3a", 0, 0, 0.4269], ["F", "3a", 0, 0, 0.6682]], "relaxed_in": "r²SCAN+rVV10", "starting_structure": "a calculated one from the Alexandria database"}, "values": {"refractive_index_at_long_wavelengths": 1.91, "electronic_permittivity": 3.66, "refractive_index_at_589_nm": 1.96, "refractive_index_at_589_nm_by_polarisation": {"across c": 1.97, "along c": 1.95}, "birefringence_at_long_wavelengths": 0.015, "birefringence_at_589_nm": 0.021, "abbe_number": 25, "onset_of_direct_absorption_at_1_per_μm_eV": 3.37, "onset_above_band_gap_eV": 0.1, "onset_of_direct_absorption_at_10_per_μm_eV": 3.39, "direct_absorption_at_589_nm_per_μm": 0, "efficiency_of_an_ideal_solar_cell_0.5_μm_thick_by_direct_absorption_percent": 1.8}, "ground_state": {"method": "r²SCAN+rVV10", "program": "dft", "energy_above_hull_meV_per_atom": 0, "magnetic_order": "ferromagnetic", "kind_of_order_is_decided_in_this_method": false}, "notes_on_the_results": {"notes": ["Every transition is moved up by 1.48 eV, which makes the least direct gap 3.37 eV, as in HSE06. The band gap in HSE06 is 3.27 eV, and without phonons nothing is absorbed between the two.", "The transition across r²SCAN+rVV10's least direct gap, at a point near k = (0.1, 0, 0), is weak: its Kane energy 2|p|²/m is 0.03 eV, as a mean over polarisations (0.00 across c and 0.09 along c). The first transition at that point whose mean Kane energy is 1 eV or more lies 2.19 eV higher. But absorption is strong just above that gap, so the transition across the least direct gap doesn't describe the edge.", "Up to 10 eV, the mean ε₂, smoothed by 0.1 eV, has peaks of 0.97 at 3.5 eV, 2.7 at 6.6 eV and 6.5 at 9.6 eV.", "In a magnet one shift for all transitions is crude, and those within an ion's own shell, which colour many such crystals, are missing. Local fields would lower the index and the absorption most for light polarised perpendicular to its layers. In our tests on four layered semiconductors, that index less the one within the layers was 0.2 to 0.6 too high, so a large birefringence may be half the real one, and a small one many times too small or of the wrong sign. With Np, spin–orbit coupling could lower the edge by anything from almost nothing to about 1.2 eV, and no value from this spectrum is corrected for that. If p, d or f levels of Np form a band edge, spin–orbit coupling mixes them, which can brighten a weak or forbidden transition, though not one that parity forbids. r²SCAN+rVV10 misplaces the f levels of Np, so the transitions from or to them are unreliable.", "The remaining notes are on the crystal's structure and ground state.", "The magnetic order is undecided, since the lowest states are too close to rank with confidence."]}, "run_times": {"this_property": ["HSE06 single point with band energies, 2 runs (4 atoms, 64 k-points, bands at 5 k-points, spin-polarised): 75 to 83 s each on 16 vCPUs (Intel Xeon).", "PBEsol+U single point, 2 runs (4 atoms, 36 k-points, spin-polarised): 7 to 11 s each on 4 vCPUs (Intel Xeon).", "PBEsol+U search for the lowest filling of the orbitals (4 atoms, 36 k-points, spin-polarised, light settings): 15 s on 4 vCPUs (Intel Xeon).", "r²SCAN+rVV10 single point with independent-particle optics, 2 runs (4 atoms, 392 k-points, spin-polarised): 75 s (1 k-point for the optics, 20 empty bands) and 4.1 min (32 empty bands, k·p interpolation between the k-points) on 4 vCPUs (Intel Xeon).", "Together these used 66 vCPU-minutes."]}}